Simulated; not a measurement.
{"formula": "Cd4Be3Si3O12S", "space_group": "P-43n", "property": "lattice thermal conductivity", "of": {"temperature_K": 600}, "method": {"name": "the phonons' Boltzmann equation with three-phonon, four-phonon and isotope scattering, and wave-like tunnelling between branches, on forces from r²SCAN", "program": "The DFT code, phono3py 4.13 and FourPhonon 1.3, with our own scripts for the force constants", "known_error": "In our test of r²SCAN near 300 K on 44 crystals that are bonded in three dimensions, it lay typically 13% above single crystals' measured values and 50% above polycrystals', and one in ten was off by a factor of 2."}, "notes": ["The crystal is taken as perfectly ordered, and any mixing of its elements on one kind of site, as in a solid solution, would usually lower the conductivity, and greatly if their masses differ widely.", "The conductivity is a mean over directions, for the perfect lattice as it is at 0 K, whether or not that survives to this temperature.", "The force constants were fitted to the forces in 32 randomly displaced supercells, with Born charges found by perturbation theory with r²SCAN.", "The strongest bonds set the cubic forces' share, which says little of a loosely held atom.", "The carriers' medians are weighted by the heat that each mode carries, and that of the free path needn't be the product of the other two. These medians follow whichever modes still carry the heat, so more scattering can raise them.", "Branches are counted from the lowest at each wavevector.", "The phonons' mesh has 125 wavevectors, and a listed mode's share of the heat is that of all its equivalent wavevectors together. The modes nearest Γ also stand for the longer waves that the mesh misses, so their shares, and those of the lowest frequencies, depend on the mesh.", "Tunnelling between branches is in the conductivity, and is left out of the shares of the heat and of the medians.", "Wavevectors q are in the reciprocal axes of the conventional cell.", "The remaining notes are on the crystal's structure and ground state.", "The gap in r²SCAN is typically 20 to 30% too narrow, by our tests."], "values": {"conductivity_W_per_m_K": 3.5, "isotopically_pure_conductivity_W_per_m_K": 3.5, "conductivity_in_100_nm_grains_W_per_m_K": 2.3, "frequency_below_which_heat_is_carried_in_100_nm_grains_cm-1": {"50%": 51, "90%": 327}, "percent_of_heat_by_the_lowest_three_branches_in_100_nm_grains": 59, "lattice_thermal_diffusivity_mm2_per_s": 1.3, "isochoric_heat_capacity_MJ_per_m3_K": 2.75, "heat_carriers": {"median_free_path_nm": 68, "median_speed_km_per_s": 2.6, "median_lifetime_ps": 17, "percent_of_heat_capacity_that_carries_half_the_heat": 0.28}, "frequency_below_which_heat_is_carried_cm-1": {"50%": 48, "90%": 153}, "percent_of_heat_by_frequency_cm-1": {"0 to 50": 65, "50 to 100": 21, "100 to 150": 4, "150 to 200": 2, "200 to 250": 1, "250 to 300": 1, "300 to 350": 1, "350 to 400": 1, "over 400": 4}, "percent_of_heat_by_branch": {"1": 35, "2": 25, "3": 13, "4": 0, "5": 8, "6": 1, "7 to 138": 17}, "modes_that_carry_the_most_heat": [{"branch": 1, "at": "q = (1/5, 1/5, 0)", "equivalent_wavevectors": 12, "frequency_cm-1": 32, "speed_km_per_s": 2.6, "lifetime_ps": 58, "percent_of_heat": 14.6}, {"branch": 3, "at": "q = (1/5, 0, 0)", "equivalent_wavevectors": 6, "frequency_cm-1": 49, "speed_km_per_s": 5.8, "lifetime_ps": 17, "percent_of_heat": 12.2}, {"branch": 2, "at": "q = (1/5, 0, 0)", "equivalent_wavevectors": 6, "frequency_cm-1": 26, "speed_km_per_s": 3.1, "lifetime_ps": 44, "percent_of_heat": 9.2}, {"branch": 1, "at": "q = (1/5, 0, 0)", "equivalent_wavevectors": 6, "frequency_cm-1": 26, "speed_km_per_s": 3.1, "lifetime_ps": 44, "percent_of_heat": 9.2}, {"branch": 5, "at": "q = (1/5, 1/5, 0)", "equivalent_wavevectors": 12, "frequency_cm-1": 68, "speed_km_per_s": 4.9, "lifetime_ps": 8.5, "percent_of_heat": 7.3}, {"branch": 2, "at": "q = (1/5, 1/5, 0)", "equivalent_wavevectors": 12, "frequency_cm-1": 36, "speed_km_per_s": 2.8, "lifetime_ps": 25, "percent_of_heat": 7.2}, {"branch": 2, "at": "q = (1/5, 1/5, 1/5)", "equivalent_wavevectors": 8, "frequency_cm-1": 40, "speed_km_per_s": 2.5, "lifetime_ps": 27, "percent_of_heat": 3.7}, {"branch": 1, "at": "q = (1/5, 1/5, 1/5)", "equivalent_wavevectors": 8, "frequency_cm-1": 40, "speed_km_per_s": 2.5, "lifetime_ps": 27, "percent_of_heat": 3.7}], "heat_capacity_weighted_anharmonic_linewidth_percent_of_frequency": 2.9, "cubic_forces_at_classical_thermal_displacements_percent_of_harmonic": 20, "four_phonon_percent_of_heat_carrying_phonons_scattering": 12, "tunnelling_percent_of_conductivity": 19}, "structure": {"cell": {"a": 8.466}, "sites": [["Cd", "8e", 0.171, 0.171, 0.171], ["Be", "6c", 0.25, 0.5, 0], ["Si", "6d", 0.25, 0, 0.5], ["O", "24i", 0.0713, 0.356, 0.6441], ["S", "2a", 0, 0, 0]], "relaxed_in": "r²SCAN", "starting_structure": "a calculated one from the Materials Project"}, "ground_state": {"method": "r²SCAN", "program": "dft", "energy_above_hull_meV_per_atom": 0, "magnetic_order": "none"}, "notes_on_the_results": {"notes": ["The conductivity would be 12% higher without four-phonon scattering, and unchanged in the relaxation-time approximation.", "Our own correction for the longest sound waves, which phono3py's mesh samples poorly, gives 19% of the conductivity.", "The grains' walls are taken to scatter every phonon. The conductivity in grains includes 0.65 W/(m K) of tunnelling, which was calculated again with the walls' scattering added to the modes' widths.", "Tunnelling isn't calculated again for the mean values without four-phonon scattering and with one isotope of each element, but is held at 0.65 W/(m K).", "By the fitted force constants, the lowest optical mode at Γ is 67 cm⁻¹, with 82% of its kinetic energy on Cd; and the lowest mode of the waves that double the cell, at X, is 55 cm⁻¹, moving the atoms mostly across the wavevector, with 73% of its kinetic energy on Cd and 14% on O. A mode can be low because its atoms are heavy, so these shares needn't show which atom is held most loosely.", "A separate calculation of its harmonic spectrum, by frozen waves, found no imaginary mode at its own wavevectors."]}, "run_times": {"this_property": ["Drawing of randomly displaced supercells: 6 s on 4 vCPUs (AMD EPYC).", "r²SCAN single point, 36 runs: from 9 s (138 atoms, 1 k-point) to 57 s (230 atoms, 4 k-points) on 16 vCPUs, summing to 13 min.", "r²SCAN DFPT permittivity and Born charges with their ground state (46 atoms, 3×3×3 k-mesh, further k-points of its own for the field's response): 28 s on 16 vCPUs (AMD EPYC).", "phono3py and FourPhonon, phonon Boltzmann transport with three-phonon scattering and randomly sampled four-phonon processes, after a fit of force constants to given forces (46 atoms, 125 three-phonon q-points): 3.7 min on 16 vCPUs (AMD EPYC).", "Together these used 4.5 vCPU-hours."]}}